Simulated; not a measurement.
{"formula": "Au3NbTe4", "space_group": "P-43m", "property": "infrared spectrum", "method": {"name": "r²SCAN+rVV10, from the harmonic vibrations at Γ and the Born charges, with the response to a field in r²SCAN", "program": "dft", "known_error": "In our tests of r²SCAN on 200 measured infrared and Raman lines of 41 crystals, half of the frequencies were within 1.6% and nine in ten within 7%, soft ones worst, but no intensity was compared with a measurement."}, "notes": ["By symmetry, the optical modes are A1 + E, seen in Raman spectra alone; 4T2, seen in both Raman and infrared spectra; and 2T1, seen in neither.", "Only a few kinds of bond are examined in naming a mode's motion, so it may also stretch others.", "The lines are at their harmonic, transverse frequencies. Stability away from Γ wasn't calculated. Intensities are areas, averaged over directions and for a mole of the formula as it's written. A relative one has the largest as 100, and is null where symmetry forbids the line. Only the main shares of the kinetic energy are given.", "The values leave out spin–orbit coupling.", "The remaining notes are on the crystal's structure and ground state.", "Without spin–orbit coupling, a narrow gap in r²SCAN+rVV10 of a compound of Sb, Te, Hg or Tl can be too wide as well as too narrow."], "caution": "Some of these results are doubtful; see the notes after them.", "values": {"infrared_active_lines": 4, "strongest_line_cm-1": 225, "its_intensity_km_per_mol": 48.6, "total_intensity_km_per_mol": 129, "highest_polar_longitudinal_frequency_cm-1": 226, "lines": [{"frequency_cm-1": 35, "symmetry": "T1", "relative_intensity": null, "raman_active": false, "kinetic_energy": "Au 74%, Te 26%"}, {"frequency_cm-1": 66, "symmetry": "T2", "relative_intensity": 69, "raman_active": true, "kinetic_energy": "Au 68%, Te 30%"}, {"frequency_cm-1": 103, "symmetry": "T2", "relative_intensity": 89, "raman_active": true, "kinetic_energy": "Au 50%, Te 29%, Nb 21%"}, {"frequency_cm-1": 143, "symmetry": "T2", "relative_intensity": 8, "raman_active": true, "kinetic_energy": "Te 71%, Au 29%", "motion": "stretches Au–Te"}, {"frequency_cm-1": 146, "symmetry": "T1", "relative_intensity": null, "raman_active": false, "kinetic_energy": "Te 74%, Au 26%", "motion": "stretches Au–Te"}, {"frequency_cm-1": 147, "symmetry": "E", "relative_intensity": null, "raman_active": true, "kinetic_energy": "Te 100%", "motion": "stretches Au–Te"}, {"frequency_cm-1": 157, "symmetry": "A1", "relative_intensity": null, "raman_active": true, "kinetic_energy": "Te 100%"}, {"frequency_cm-1": 225, "symmetry": "T2", "relative_intensity": 100, "raman_active": true, "kinetic_energy": "Nb 69%, Te 28%", "motion": "stretches Nb–Te"}]}, "structure": {"cell": {"a": 6.209}, "sites": [["Au", "3c", 0, 0.5, 0.5], ["Nb", "1b", 0.5, 0.5, 0.5], ["Te", "4e", 0.2462, 0.2462, 0.2462]], "relaxed_in": "r²SCAN+rVV10", "starting_structure": "a calculated one from the Alexandria database"}, "ground_state": {"method": "r²SCAN+rVV10", "program": "dft", "energy_above_hull_meV_per_atom": 1, "magnetic_order": "none"}, "notes_on_the_results": {"notes": ["The second strongest line, at 103 cm⁻¹, is 89% as strong as the strongest, so a small error could make them change places.", "The Born charges, as means over directions and each element's atoms, are 0.52 for Au, 0.33 for Nb and −0.47 for Te. A line's dipole needn't follow from the mean Born charges, since their principal values run from −1.90 to 0.24 for Te. A flat surface's strongest phonon polariton, at which the permittivity is −1, lies at 226 cm⁻¹."]}, "run_times": {"this_property": ["r²SCAN+rVV10 finite-difference Γ-point phonons with their ground state (8 atoms, 5×5×5 k-mesh): 28 s on 16 vCPUs (AMD EPYC).", "r²SCAN DFPT permittivity and Born charges with their ground state (8 atoms, 5×5×5 k-mesh, further k-points of its own for the field's response): 20 s on 16 vCPUs (AMD EPYC).", "Together these used 13 vCPU-minutes."]}}